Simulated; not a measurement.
{"material": "Pnma Ni₂Si(101) on Pmmn TaNi₃(100)", "family": "joints between two conductors", "design": {"substrate": "TaNi3", "film": "Ni2Si", "fit": 1}, "method": "One abrupt interface between two stoichiometric slabs in vacuum, at 0 K, with the film strained to the substrate. Indices are on the axes of each space group's standard setting. Each crystal was relaxed beforehand in r²SCAN+rVV10 in VASP. The learned potential PET-MAD ranked its faces and endings, and with D3 chose the arrangement, and but for magnetic metals and some other magnets set the film's thinning and inner displacements and each slab's far face, which DFT holds as they are. r²SCAN+rVV10 in our DFT code (PAW, 480 eV, dipole correction) relaxed up to 6 Å on each side of the interface, and the same atoms of each slab alone, for up to three pairs of endings. The values are those of the pair with the highest work of separation less the cost of its two cuts, which is the potential's less what the bare slabs gain in DFT.", "check_against_measurements": {"summary": "The works were compared with published values for 30 pairs. The 6 pairs of solid elements, whose values rest on estimated surface energies, were 0.27 J/m² off (root mean square), but the 24 of a metal on a carbide, nitride or boride, mostly measured as liquid drops and then raised by 28% (the median by which the solid metals' calculated surface energies exceed their liquids' measured surface tensions), were 1.3 J/m² too high on average, and their differences hardly beat predicting none (1.15 against 1.26 J/m²). The work functions of 41 faces, nearly all of elements, were 0.31 eV off, and 0.11 eV too low on average. Works between other compounds, and the distance, are unchecked. About a fifth of the library was added after this comparison: most of its magnets, ordered alloys and semimetals, every crystal of over 24 atoms, and those with Pr, Nd or a noble gas.", "properties": {"work of separation": {"bar": "missed, with an error in a change of 1.18 J/m², against a bar of 0.45 and 1.44 for predicting no change", "least_change_taken_as_resolved": "1.45 J/m²"}, "contact potential": {"bar": "missed, with an error in a change of 0.41 eV, against a bar of 0.30 and 0.82 for predicting no change", "least_change_taken_as_resolved": "0.45 eV"}}}, "warnings": ["Nothing tests how far the two crystals would react in time, or whether this interface could be grown. Other faces, endings or oxygen contents can give very different values."], "substrate": {"formula": "TaNi3", "space_group": "Pmmn", "lattice_lengths_A": [4.198, 5.043, 4.493], "face": "(100)", "cells_in_the_ending": 1, "outer_planes_before_relaxing": "TaNi₃, TaNi₃ at 2.1 Å", "on_the_relaxed_bare_face": "each element's outermost atom lies at a depth of 0.0 Å for Ni and 0.1 Å for Ta", "bare_work_function_eV": 4.99}, "film": {"formula": "Ni2Si", "space_group": "Pnma", "lattice_lengths_A": [4.913, 3.698, 6.996], "face": "(101)", "cells_in_the_ending": 1, "outer_planes_before_relaxing": "NiSi, Ni₂Si at 0.7 Å, Ni at 1.2 Å, NiSi at 2.2 Å", "on_the_relaxed_bare_face": "each element's outermost atom lies at a depth of 0.0 Å for Si and 0.2 Å for Ni", "note": "The lattice lengths are the unstrained crystal's, and the bare levels the strained film's.", "bare_work_function_eV": 5.06}, "fit": "3 cells of Ni₂Si(101) on 4 of TaNi₃(100), with [1-1-1] along [001], in 90.6 Å² and 204 atoms; the film is strained by −0.5% and −4.0% in the plane and +3.1% along its normal", "values": {"work_of_separation_J_per_m2": 4.48, "shortest_distance_across_A": 2.19, "contact_potential_eV": 0.07}, "standard_errors": {"work_of_separation_J_per_m2": 0.01, "contact_potential_eV": 0.02, "shortest_distance_across_A": 0.04}, "definitions": {"work_of_separation_J_per_m2": "The energy to part the interface into two relaxed slabs, with the film still strained.", "shortest_distance_across_A": "The shortest distance between an atom of the substrate and one of the film.", "contact_potential_eV": "The film's work function less the substrate's, on the bare faces that join.", "standard_errors": "Rough allowances for tied endings, a field in a slab, charge in r²SCAN's bands or a semimetal's gap on the k-mesh. They aren't statistical, and leave out the method's own error."}, "search": ["the learned potential PET-MAD, with D3's dispersion, relaxed 48 placings of 3 pairs of endings, and has a work of separation of 4.74 J/m² for this one", "TaNi₃ ends, before relaxing and in one cell of its face, in TaNi₃, TaNi₃ at 2.1 Å", "Ni₂Si ends, before relaxing and in one cell of its face, in NiSi, Ni₂Si at 0.7 Å, Ni at 1.2 Å, NiSi at 2.2 Å"], "other_endings": ["in the same DFT with Ni₂Si ending in NiSi, Ni₂ at 0.5 Å, NiSi at 1.0 Å, NiSi at 2.1 Å, which ranks 0.05 J/m² behind: contact potential +0.02 eV and work of separation 4.49 J/m², with a bare work function of 5.01 eV for Ni₂Si and Si–Ni nearest across (its joined cell's furthest atom, of Si, moved 1.04 Å)", "in the same DFT with Ni₂Si ending in Ni₂Si, NiSi at 0.8 Å, NiSi at 1.8 Å, Ni₂Si at 2.4 Å, which ranks 0.41 J/m² behind: contact potential −0.05 eV and work of separation 4.31 J/m², with a bare work function of 4.94 eV for Ni₂Si and Si–Ni nearest across (its joined cell's furthest atom, of Si, moved 0.47 Å)", "another pair of endings ties with the first, in this ranking or in the potential's alone, so its values could have come first"], "bonding": "shortest distance across 2.19 Å (Si–Ni, the film's atom first); contacts within 1.17 times their covalent radii and 0.7 Å of both atoms' shortest: Si–Ni 11.0 per nm² at 2.19–2.73 Å, Ni–Ni 18.8 per nm² at 2.40–2.80 Å, Ni–Ta 9.9 per nm² at 2.50–3.20 Å, Si–Ta 5.5 per nm² at 2.63–2.87 Å", "structure": {"cell_A": [[-8.986, 0.0, 0.0], [-4.493, -10.086, 0.0], [0.0, 0.0, 38.4]], "symbols": "Ta Ni Ni Ni Ta Ni Ni Ni Ta Ni Ni Ni Ta Ni Ni Ni Ta Ni Ni Ni Ta Ni Ni Ni Ta Ni Ni Ni Ta Ni Ni Ni Ta Ni Ni Ni Ta Ni Ni Ni Ta Ni Ni Ni Ta Ni Ni Ni Ta Ni Ni Ni Ta Ni Ni Ni Ta Ni Ni Ni Ta Ni Ni Ni Ta Ni Ni Ni Ta Ni Ni Ni Ta Ni Ni Ni Ta Ni Ni Ni Ta Ni Ni Ni Ta Ni Ni Ni Ta Ni Ni Ni Ta Ni Ni Ni Si Ni Ni Ni Si Ni Ni Si Ni Ni Ni Si Si Ni Ni Ni Si Ni Ni Si Ni Ni Ni Si Si Ni Ni Ni Si Ni Ni Si Ni Ni Ni Si Si Ni Ni Ni Si Ni Ni Si Ni Ni Ni Si Si Ni Ni Ni Si Ni Ni Si Ni Ni Ni Si Si Ni Ni Ni Si Ni Ni Si Ni Ni Ni Si Si Ni Ni Ni Si Ni Ni Si Ni Ni Ni Si Si Ni Ni Ni Si Ni Ni Si Ni Ni Ni Si Si Ni Ni Ni Si Ni Ni Si Ni Ni Ni Si", "substrate_atoms": 96, "positions_from_the_learned_potential_A": [[-5.18, -5.04, 7.55], [-5.26, -2.52, 7.48], [-7.47, -1.3, 7.49], [-7.47, -3.74, 7.49], [-8.31, -2.52, 9.54], [-8.2, -5.04, 9.55], [-6.02, -1.26, 9.55], [-6.02, -3.79, 9.55], [-5.17, -5.04, 11.65], [-5.3, -2.52, 11.65], [-7.45, -1.26, 11.64], [-7.45, -3.79, 11.64], [-8.31, -2.52, 13.75], [-8.18, -5.04, 13.75], [-6.04, -1.28, 13.73], [-6.04, -3.78, 13.74], [-5.16, -5.04, 15.78], [-5.33, -2.53, 15.83], [-7.47, -1.26, 15.87], [-7.45, -3.78, 15.88], [-8.36, -2.51, 17.99], [-8.19, -5.05, 17.92], [-6.08, -1.24, 17.9], [-6.05, -3.8, 18.01], [-9.67, -5.04, 7.55], [-9.75, -2.52, 7.48], [-2.97, -1.3, 7.49], [-2.97, -3.74, 7.49], [-3.82, -2.52, 9.54], [-3.7, -5.04, 9.55], [-1.53, -1.26, 9.55], [-10.52, -3.79, 9.55], [-9.66, -5.04, 11.65], [-9.8, -2.52, 11.65], [-2.96, -1.26, 11.64], [-2.96, -3.79, 11.64], [-3.82, -2.52, 13.72], [-3.67, -5.05, 13.73], [-1.54, -1.27, 13.74], [-10.52, -3.77, 13.74], [-9.67, -5.03, 15.87], [-9.79, -2.53, 15.86], [-2.96, -1.25, 15.81], [-2.93, -3.8, 15.8], [-3.8, -2.59, 17.81], [-3.6, -5.08, 17.79], [-1.58, -1.3, 17.9], [-10.52, -3.82, 18.03], [-5.18, -10.08, 7.55], [-5.26, -7.56, 7.48], [-7.47, -6.34, 7.49], [-7.47, -8.79, 7.49], [-8.31, -7.56, 9.54], [-8.2, -10.09, 9.55], [-6.02, -6.3, 9.55], [-6.02, -8.83, 9.55], [-5.17, -10.08, 11.65], [-5.3, -7.56, 11.65], [-7.45, -6.3, 11.64], [-7.45, -8.83, 11.64], [-8.31, -7.56, 13.72], [-3.67, -0.0, 13.72], [-6.02, -6.32, 13.73], [-6.02, -8.82, 13.75], [-0.65, -0.01, 15.83], [-5.26, -7.58, 15.89], [-7.41, -6.27, 15.8], [-7.42, -8.85, 15.8], [-8.18, -7.53, 17.77], [-3.74, -0.01, 17.82], [-5.9, -6.29, 17.87], [-6.0, -8.96, 17.95], [-9.67, -10.08, 7.55], [-9.75, -7.56, 7.48], [-2.97, -6.34, 7.49], [-11.96, -8.79, 7.49], [-3.82, -7.56, 9.54], [-12.69, -10.09, 9.55], [-10.52, -6.3, 9.55], [-10.52, -8.83, 9.55], [-9.66, -10.08, 11.65], [-9.8, -7.56, 11.65], [-2.96, -6.3, 11.64], [-11.94, -8.83, 11.64], [-3.81, -7.57, 13.76], [-8.16, -0.0, 13.74], [-10.52, -6.31, 13.75], [-10.53, -8.81, 13.74], [-5.2, -0.01, 15.78], [-9.78, -7.56, 15.83], [-2.92, -6.34, 15.85], [-11.94, -8.82, 15.9], [-3.67, -7.54, 18.04], [-12.68, -10.05, 17.97], [-10.41, -6.3, 18.04], [-10.43, -8.84, 17.9], [-10.48, -3.82, 30.92], [-9.8, -6.15, 30.66], [-3.54, -2.9, 30.28], [-5.97, -3.83, 30.37], [-6.35, -1.64, 30.34], [-2.8, -5.25, 29.74], [-9.55, -4.24, 28.85], [-4.61, -4.44, 28.72], [-5.05, -2.23, 28.45], [-8.87, -6.57, 28.38], [-2.72, -3.27, 27.96], [-10.9, -5.65, 27.65], [-8.08, -4.9, 26.95], [-5.79, -3.92, 26.66], [-10.11, -3.99, 26.22], [-3.52, -4.93, 26.23], [-3.96, -2.72, 26.04], [-9.39, -6.33, 25.72], [-5.73, -1.92, 24.83], [-11.15, -5.54, 24.48], [-2.61, -3.31, 24.29], [-4.98, -4.26, 24.3], [-9.32, -4.35, 23.88], [-7.02, -3.37, 23.59], [-4.19, -2.58, 22.85], [-3.35, -4.98, 22.53], [-6.26, -1.74, 22.16], [-10.08, -6.01, 22.07], [-10.46, -3.81, 21.83], [-5.5, -4.06, 21.72], [-3.23, -3.01, 20.77], [-7.19, -3.28, 20.37], [-9.16, -4.27, 20.02], [-2.52, -5.38, 20.09], [-5.27, -2.18, 19.94], [-4.62, -4.51, 19.66], [-11.98, -7.18, 30.92], [-11.3, -9.51, 30.66], [-5.04, -6.27, 30.28], [-7.47, -7.19, 30.37], [-7.85, -5.0, 30.34], [-4.3, -8.61, 29.74], [-11.05, -7.6, 28.85], [-6.11, -7.8, 28.72], [-6.55, -5.59, 28.45], [-10.36, -9.93, 28.38], [-4.22, -6.63, 27.96], [-12.4, -9.02, 27.65], [-9.58, -8.26, 26.95], [-7.28, -7.28, 26.66], [-11.61, -7.35, 26.22], [-5.02, -8.29, 26.23], [-5.46, -6.08, 26.04], [-10.89, -9.69, 25.72], [-7.23, -5.28, 24.84], [-12.66, -8.89, 24.5], [-4.11, -6.68, 24.28], [-6.5, -7.64, 24.32], [-10.83, -7.73, 23.86], [-8.53, -6.71, 23.59], [-5.79, -5.94, 22.94], [-4.87, -8.36, 22.55], [-7.8, -5.01, 22.1], [-11.47, -9.45, 21.93], [-11.95, -7.23, 21.87], [-7.09, -7.34, 21.71], [-4.77, -6.38, 20.93], [-8.89, -6.49, 20.18], [-10.73, -7.79, 20.08], [-4.09, -8.8, 20.15], [-6.82, -5.47, 19.93], [-6.09, -7.7, 19.72], [-8.99, -0.46, 30.92], [-8.3, -2.78, 30.66], [-6.54, -9.63, 30.28], [-4.47, -0.47, 30.37], [-9.35, -8.36, 30.34], [-1.31, -1.89, 29.74], [-8.05, -0.88, 28.85], [-3.11, -1.08, 28.72], [-8.05, -8.95, 28.45], [-7.37, -3.2, 28.38], [-5.72, -9.99, 27.96], [-9.4, -2.29, 27.65], [-6.58, -1.54, 26.95], [-4.29, -0.55, 26.66], [-8.62, -0.63, 26.22], [-2.02, -1.57, 26.23], [-6.96, -9.44, 26.04], [-7.9, -2.97, 25.72], [-8.73, -8.64, 24.84], [-9.64, -2.17, 24.46], [-5.62, -10.04, 24.28], [-3.51, -0.91, 24.3], [-7.81, -0.94, 23.85], [-10.03, -10.07, 23.57], [-7.29, -9.3, 22.91], [-1.93, -1.61, 22.53], [-9.27, -8.35, 22.13], [-8.59, -2.64, 22.13], [-8.96, -0.46, 21.84], [-4.14, -0.61, 21.65], [-6.3, -9.66, 20.92], [-10.24, -10.0, 19.92], [-7.63, -1.1, 20.08], [-0.98, -1.94, 20.18], [-8.31, -8.77, 19.93], [-3.0, -0.99, 19.72]], "relaxed_positions_A": [[-5.18, -5.04, 7.55], [-5.26, -2.52, 7.48], [-7.47, -1.3, 7.49], [-7.47, -3.74, 7.49], [-8.31, -2.52, 9.54], [-8.2, -5.04, 9.55], [-6.02, -1.26, 9.55], [-6.02, -3.79, 9.55], [-5.17, -5.04, 11.65], [-5.3, -2.52, 11.65], [-7.45, -1.26, 11.64], [-7.45, -3.79, 11.64], [-8.31, -2.52, 13.76], [-8.18, -5.04, 13.75], [-6.04, -1.27, 13.74], [-6.04, -3.78, 13.74], [-5.15, -5.03, 15.79], [-5.31, -2.53, 15.85], [-7.47, -1.27, 15.88], [-7.45, -3.78, 15.88], [-8.35, -2.53, 18.0], [-8.18, -5.07, 17.93], [-6.06, -1.25, 17.91], [-6.03, -3.82, 18.01], [-9.67, -5.04, 7.55], [-9.75, -2.52, 7.48], [-2.97, -1.3, 7.49], [-2.97, -3.74, 7.49], [-3.82, -2.52, 9.54], [-3.7, -5.04, 9.55], [-1.53, -1.26, 9.55], [-10.52, -3.79, 9.55], [-9.66, -5.04, 11.65], [-9.8, -2.52, 11.65], [-2.96, -1.26, 11.64], [-2.96, -3.79, 11.64], [-3.82, -2.52, 13.73], [-3.66, -5.05, 13.73], [-1.53, -1.27, 13.74], [-10.51, -3.77, 13.74], [-9.66, -5.03, 15.86], [-9.79, -2.53, 15.88], [-2.96, -1.26, 15.82], [-2.93, -3.8, 15.8], [-3.79, -2.6, 17.83], [-3.59, -5.09, 17.81], [-1.56, -1.29, 17.91], [-10.51, -3.82, 18.02], [-5.18, -10.08, 7.55], [-5.26, -7.56, 7.48], [-7.47, -6.34, 7.49], [-7.47, -8.79, 7.49], [-8.31, -7.56, 9.54], [-8.2, -10.09, 9.55], [-6.02, -6.3, 9.55], [-6.02, -8.83, 9.55], [-5.17, -10.08, 11.65], [-5.3, -7.56, 11.65], [-7.45, -6.3, 11.64], [-7.45, -8.83, 11.64], [-8.31, -7.56, 13.74], [-3.67, 0.0, 13.72], [-6.02, -6.32, 13.73], [-6.02, -8.82, 13.75], [-0.64, -0.02, 15.83], [-5.25, -7.59, 15.9], [-7.4, -6.27, 15.8], [-7.42, -8.85, 15.81], [-8.18, -7.53, 17.79], [-3.72, -0.01, 17.85], [-5.9, -6.3, 17.89], [-5.99, -8.95, 17.96], [-9.67, -10.08, 7.55], [-9.75, -7.56, 7.48], [-2.97, -6.34, 7.49], [-11.96, -8.79, 7.49], [-3.82, -7.56, 9.54], [-12.69, -10.09, 9.55], [-10.52, -6.3, 9.55], [-10.52, -8.83, 9.55], [-9.66, -10.08, 11.65], [-9.8, -7.56, 11.65], [-2.96, -6.3, 11.64], [-11.94, -8.83, 11.64], [-3.82, -7.56, 13.76], [-8.16, 0.0, 13.75], [-10.51, -6.3, 13.75], [-10.53, -8.81, 13.75], [-5.19, -0.01, 15.78], [-9.78, -7.56, 15.84], [-2.92, -6.34, 15.85], [-11.94, -8.83, 15.9], [-3.67, -7.55, 18.04], [-12.68, -10.06, 17.98], [-10.4, -6.29, 18.03], [-10.42, -8.86, 17.89], [-10.54, -3.8, 31.0], [-9.86, -6.12, 30.74], [-3.6, -2.88, 30.36], [-6.02, -3.81, 30.45], [-6.41, -1.62, 30.42], [-2.86, -5.23, 29.82], [-9.61, -4.22, 28.93], [-4.67, -4.42, 28.8], [-5.11, -2.2, 28.53], [-8.92, -6.54, 28.46], [-2.78, -3.25, 28.04], [-10.96, -5.63, 27.73], [-8.14, -4.88, 27.03], [-5.84, -3.89, 26.74], [-10.17, -3.97, 26.3], [-3.58, -4.91, 26.3], [-4.02, -2.69, 26.11], [-9.45, -6.31, 25.79], [-5.8, -1.89, 24.91], [-11.21, -5.52, 24.6], [-2.67, -3.28, 24.39], [-5.04, -4.21, 24.33], [-9.41, -4.32, 23.88], [-7.1, -3.33, 23.69], [-4.14, -2.61, 22.84], [-3.31, -5.01, 22.61], [-6.23, -1.77, 22.25], [-10.05, -6.02, 22.06], [-10.45, -3.82, 21.8], [-5.48, -4.07, 21.75], [-3.23, -3.03, 20.76], [-7.18, -3.29, 20.43], [-9.15, -4.28, 20.01], [-2.51, -5.4, 20.1], [-5.28, -2.18, 19.98], [-4.63, -4.53, 19.67], [-12.04, -7.16, 31.0], [-11.36, -9.49, 30.74], [-5.1, -6.24, 30.36], [-7.52, -7.17, 30.45], [-7.91, -4.98, 30.42], [-4.36, -8.59, 29.82], [-11.11, -7.58, 28.93], [-6.16, -7.78, 28.8], [-6.61, -5.57, 28.53], [-10.42, -9.91, 28.46], [-4.28, -6.61, 28.04], [-12.45, -8.99, 27.73], [-9.64, -8.24, 27.03], [-7.34, -7.26, 26.74], [-11.67, -7.33, 26.3], [-5.08, -8.27, 26.3], [-5.51, -6.06, 26.11], [-10.95, -9.67, 25.79], [-7.29, -5.26, 24.9], [-12.72, -8.87, 24.63], [-4.18, -6.65, 24.39], [-6.57, -7.61, 24.35], [-10.93, -7.69, 23.85], [-8.61, -6.68, 23.67], [-5.75, -5.95, 22.96], [-4.83, -8.37, 22.64], [-7.76, -5.01, 22.18], [-11.42, -9.48, 21.91], [-11.93, -7.25, 21.8], [-7.09, -7.34, 21.75], [-4.77, -6.39, 20.96], [-8.87, -6.49, 20.19], [-10.68, -7.8, 20.06], [-4.07, -8.78, 20.18], [-6.83, -5.47, 19.95], [-6.1, -7.7, 19.75], [-9.04, -0.44, 31.0], [-8.36, -2.76, 30.74], [-6.59, -9.6, 30.36], [-4.53, -0.44, 30.45], [-9.4, -8.34, 30.42], [-1.36, -1.87, 29.82], [-8.11, -0.86, 28.93], [-3.17, -1.06, 28.8], [-8.1, -8.93, 28.53], [-7.42, -3.18, 28.46], [-5.77, -9.97, 28.04], [-9.46, -2.27, 27.73], [-6.64, -1.52, 27.03], [-4.35, -0.53, 26.74], [-8.67, -0.61, 26.3], [-2.08, -1.54, 26.3], [-7.01, -9.42, 26.11], [-7.95, -2.95, 25.79], [-8.8, -8.62, 24.9], [-9.69, -2.15, 24.56], [-5.68, -10.02, 24.38], [-3.59, -0.88, 24.33], [-7.88, -0.89, 23.86], [-10.11, -10.05, 23.65], [-7.25, -9.32, 22.93], [-1.9, -1.61, 22.6], [-9.25, -8.38, 22.22], [-8.59, -2.64, 22.15], [-8.94, -0.46, 21.81], [-4.14, -0.61, 21.68], [-6.28, -9.66, 20.94], [-10.22, -10.02, 19.92], [-7.61, -1.12, 20.09], [-0.97, -1.95, 20.19], [-8.31, -8.77, 19.96], [-2.99, -1.0, 19.76]], "largest_force_eV_per_A": 0.018}, "run_times": ["structure search with the learned potential PET-MAD and D3 (204 atoms): 444 s on 16 vCPUs (AMD EPYC).", "r²SCAN+rVV10 relaxation of a slab in our DFT code, 7 runs (96 to 204 atoms): 116 to 797 s each on 16 vCPUs (AMD EPYC).", "r²SCAN+rVV10 single point of a slab in our DFT code, 3 runs (204 atoms): 452 to 611 s each on 60 vCPUs (AMD EPYC, Intel Xeon).", "r²SCAN+rVV10 single point of a slab in our DFT code, 4 runs (96 to 108 atoms): 164 to 259 s each on 16 vCPUs (AMD EPYC)."]}